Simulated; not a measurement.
{"formula": "CuTe2", "space_group": "P-3m1", "property": "electric field gradients and quadrupole couplings", "method": {"name": "r²SCAN+rVV10", "program": "dft", "known_error": "In our tests on 74 crystals, 83 quadrupole couplings of various elements lay typically 10% from the measured ones, and within 25% four times in five, though small ones can be far off."}, "notes": ["The gradients are for atoms at rest. Vzz is the tensor's principal value of largest size. A coupling is the size of eQVzz/h, for the isotope's tabulated quadrupole moment Q (Stone, IAEA, INDC(NDS)-0833, 2021).", "Spin–orbit coupling is left out, which can move the gradients at and beside Te. In our tests it moved some heavy elements' by next to nothing, and Bi's in Bi₂Se₃ by over half."], "caution": "Some of these results are doubtful; see the notes after them.", "values": {"sites": {"Cu": {"Vzz_1e21_V_per_m2": 0.35, "asymmetry": 0.0, "Vzz_axis": "along c", "isotope": "63Cu", "quadrupole_coupling_size_MHz": 1.85, "highest_NQR_line_MHz": 0.925}, "Te": {"Vzz_1e21_V_per_m2": 15.5, "asymmetry": 0.0}}}, "structure": {"cell": {"a": 3.978, "c": 5.09}, "sites": [["Cu", "1a", 0, 0, 0], ["Te", "2d", "1/3", "2/3", 0.2734]], "relaxed_in": "r²SCAN+rVV10", "starting_structure": "a calculated one from the Alexandria database"}, "ground_state": {"method": "r²SCAN+rVV10", "program": "dft", "energy_above_hull_meV_per_atom": 31, "magnetic_order": "none"}, "notes_on_the_results": {"notes": ["At Cu, a coarser mesh of k-points changes the gradient by 15%.", "By Löwdin's projections, Cu's d orbitals hold 9.68 electrons, and dxy + dx²−y² − (dxz + dyz)/2 − dz² is −0.01, with z along the axis of Vzz. These counts move charge from anions to cations, so they compare only between sites with like neighbours, and to about 0.03 electron. A positive imbalance makes Vzz more positive, but uneven p orbitals, which aren't counted, often outweigh it.", "At Te, a coarser mesh of k-points may change the gradient by up to a quarter, or by 0.04 × 10²¹ V/m² where it is small.", "The remaining notes are on the crystal's structure and ground state.", "Another structure of this formula, one built by analogy with a form of AuTe₂, in space group P2/c, lies 16 meV per atom below the crystal.", "Another structure of this formula, one from the Materials Project in space group Pa-3, lies 6 meV per atom below the crystal."]}, "run_times": {"this_property": ["r²SCAN+rVV10 single point with electric field gradients, 2 runs (3 atoms): 12 s (6,174 k-points) and 22 s (16,896 k-points) on 16 vCPUs (Intel Xeon).", "r²SCAN+rVV10 single point (3 atoms, 3,757 k-points): 13 s on 4 vCPUs (AMD EPYC).", "Together these used 9.9 vCPU-minutes."]}}